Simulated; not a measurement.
{"formula": "CrSiSe2F", "space_group": "P4/mmm", "property": "plasma frequency and Fermi velocity", "method": {"name": "r²SCAN", "program": "The DFT code and BoltzTraP2 26.3.1", "known_error": "In our tests on 28 metals, its plasma frequencies missed the measured ones by 13% in the median and were mostly too high, most of all in the magnets Fe and FeSn, at 1.7 and 2.6 times the measured."}, "notes": ["BoltzTraP2 interpolated the bands from 1992 irreducible k-points. The sums over the Fermi surface are at 300 K, without spin–orbit coupling. The plasma frequency is Drude's, unscreened. All electrons are taken to have one mean free path λ, which isn't calculated. Correlations that make electrons heavier are left out.", "These are the figures of the magnetic order that is given, and can change much with that order.", "The remaining notes are on the crystal's structure and ground state.", "Without a U, r²SCAN can turn an insulating sulfide or selenide with moments into a metal, as r²SCAN did GaV₄S₈ in our tests, though most such metals had no gap in HSE06 either.", "r²SCAN can give a metal moments that are too large, or that the real one lacks, and can choose the wrong order."], "caution": "The crystal's structure or ground state is in some doubt; see the notes after the results.", "values": {"plasma_frequency_eV": 3.98, "rms_fermi_velocity_1e5_m_per_s": 4.68, "resistivity_times_mean_free_path_1e-16_ohm_m2": 17.1, "lowest_plasma_frequency_eV": 2.67, "highest_plasma_frequency_eV": 4.49, "resistivity_times_mean_free_path_along_best_axis_1e-16_ohm_m2": 14.3, "resistivity_times_mean_free_path_along_worst_axis_1e-16_ohm_m2": 27.9}, "structure": {"cell": {"a": 4.885, "c": 3.685}, "sites": [["Cr", "1a", 0, 0, 0], ["Si", "1d", 0.5, 0.5, 0.5], ["Se", "2e", 0, 0.5, 0.5], ["F", "1c", 0.5, 0.5, 0]], "relaxed_in": "r²SCAN", "starting_structure": "a calculated one from the Alexandria database"}, "ground_state": {"method": "r²SCAN", "program": "dft", "energy_above_hull_meV_per_atom": 692, "magnetic_order": "antiferromagnetic", "kind_of_order_is_decided_in_this_method": false}, "notes_on_the_results": {"notes": ["The plasma frequency is 4.49 eV in the ab plane and 2.67 along c, with a root mean square of 3.98. On their own k-mesh, these sums have 0.49 states per eV and atom at the Fermi level.", "The resistivity times λ is 14.3 × 10⁻¹⁶ Ω m² in the ab plane and 27.9 along c, with a harmonic mean of 17.1.", "The remaining notes are on the crystal's structure and ground state.", "The magnetic order is undecided, since the lowest states are too close to rank with confidence."]}, "run_times": {"this_property": ["r²SCAN single point with band energies, 10 runs (10 atoms, 8×8×8 k-mesh, spin-polarised): from 15 s (bands at 59 k-points) to 60 s (bands at 726 k-points) on 16 vCPUs (AMD EPYC), summing to 5.3 min.", "BoltzTraP2, band interpolation and Boltzmann transport, 5 runs (10 atoms, 10 bands): from 13 s (59 irreducible k-points) to 58 s (1,992 irreducible k-points) on 4 vCPUs (AMD EPYC), summing to 1.9 min.", "Together these used 93 vCPU-minutes."]}}